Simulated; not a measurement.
{"formula": "Ca2MgWN4", "space_group": "Pmn2_1", "property": "relaxed structure and formation energy", "method": {"name": "r²SCAN", "program": "dft", "known_error": "On compounds other than oxides and halides in our tests, it missed measured formation enthalpies by 0.06 eV per atom and volumes by 1.6% on average. Its competing phases and elements may have used any of our builds. Put on one zero, their energies agreed within 0.13 meV per atom in nine of ten, but about one magnetic run in fifty ended in another state."}, "notes": ["A learned potential took the relaxation's first steps, and DFT finished it. No distortion of lower symmetry was looked for, except any that an order of spins or orbitals brings, so the crystal may be unstable against one.", "The values with spin–orbit coupling rest on a further run, with no atom moved. All the others leave it out.", "The hull is built from a list of measured and predicted phases of these elements, in the same method. Most of those were relaxed by a learned potential and then loosely by DFT, which in a few left the potential's cell as it was.", "In our tests the cohesive energies of 22 transition metals missed by 0.4 eV per atom on average, and a compound carries its elements' errors in proportion.", "A label such as N1 counts that element's sites, in the structure's order.", "The formation energy is relative to fcc Ca, hcp Mg, bcc W and N₂ molecules.", "Our list of phases has no other structure of this formula, so none was compared.", "The gap in r²SCAN is typically 20 to 30% too narrow, by our tests."], "caution": "Some of these results are doubtful; see the notes after them.", "values": {"formation_energy_eV_per_atom": -1.175, "energy_above_hull_meV_per_atom": 35, "cohesive_energy_eV_per_atom": 5.3, "band_gap_eV": 2.99, "gap_is_direct": false, "least_direct_gap_eV": 3.1, "density_g_per_cm3": 4.64, "volume_Å3_per_atom": 15.39, "magnetic_order": "none", "formation_energy_with_spin_orbit_eV_per_atom": -1.169, "band_gap_with_spin_orbit_eV": 2.98, "least_direct_gap_with_spin_orbit_eV": 3.1, "dimensions_of_bonding": 3, "is_polar": true, "nearest_neighbours_Å": {"W–N": 1.84, "Mg–N": 2.04, "Ca–N": 2.28}, "neighbours": {"Ca": "5 N (4 at 2.28 to 2.44 and 1 at 3.00 Å) [distorted CaN₅ trigonal bipyramid]", "Mg": "4 N (1 at 2.04, 1 at 2.08 and 2 at 2.20 Å) [MgN₄ tetrahedron, angles 103 to 122°]", "W": "4 N (1 at 1.84, 1 at 1.86 and 2 at 1.90 Å) [WN₄ tetrahedron, angles 105 to 115°]", "N1": "1 W at 1.86 Å, 1 Mg at 2.08 Å and 2 Ca at 2.31 Å", "N2": "1 W at 1.84 Å, 1 Mg at 2.04 Å and 2 Ca at 2.28 Å", "N3": "1 W at 1.90 Å, 1 Mg at 2.20 Å and 3 Ca (1 at 2.39, 1 at 2.44 and 1 at 3.00 Å)"}, "shortest_distances_of_other_pairs_Å": {"Ca–W": 3.31, "Ca–Mg": 3.34, "Mg–W": 3.35, "Ca–Ca": 3.49}, "lowest_mixture_of_other_formulas": [{"formula": "Ca3WN4", "space_group": "Pmn2_1", "share_of_atoms": 0.667, "formation_energy_eV_per_atom": -1.278, "structure_is_from": "OQMD"}, {"formula": "Mg3WN4", "space_group": "Pmn2_1", "share_of_atoms": 0.333, "formation_energy_eV_per_atom": -1.076, "structure_is_from": "OQMD"}], "energy_above_that_mixture_meV_per_atom": 35}, "structure": {"cell": {"a": 7.071, "b": 6.418, "c": 5.427}, "sites": [["Ca", "4b", 0.2471, 0.1762, 0], ["Mg", "2a", 0, 0.3476, 0.4828], ["W", "2a", 0, 0.6616, 0.9754], ["N", "2a", 0, 0.3936, 0.104], ["N", "2a", 0, 0.6379, 0.6376], ["N", "4b", 0.2273, 0.8069, 0.0517]], "relaxed_in": "r²SCAN", "before_relaxation": {"source": "a calculated one from the Alexandria database", "space_group": "Pmn2_1", "cell": {"a": 7.115, "b": 6.434, "c": 5.499}, "sites": [["Ca", "4b", 0.2476, 0.1769, 0], ["Mg", "2a", 0, 0.3467, 0.4844], ["W", "2a", 0, 0.6622, 0.9781], ["N", "2a", 0, 0.3925, 0.1073], ["N", "2a", 0, 0.6383, 0.641], ["N", "4b", 0.2277, 0.8078, 0.0562]]}}, "notes_on_the_results": {"notes": ["In a separate calculation of its elastic constants at 0 K, a strain lowered the structure's energy, so it came out mechanically unstable. These values are for it undistorted.", "Through its 5 N, Ca shares edges with 2 Ca, 1 Mg and 1 W, and corners with 4 Ca (Ca–N–Ca 99 to 171°), 3 Mg and 3 W. Through its 4 N, Mg shares edges with 2 Ca, and corners with 6 Ca and 4 W. Through its 4 N, W shares edges with 2 Ca, and corners with 6 Ca and 4 Mg.", "No moments survive from a start with parallel spins.", "The band gap is indirect, from the zone-boundary point k = (0, 0.5, 0) to a point near k = (0, 0.2, 0). At their nearest, the two edges' k-points lie 0.29 Å⁻¹ apart. The least direct gap lies at the zone-boundary point k = (0, 0.5, 0). Here k is in the reciprocal axes of the conventional cell."]}, "run_times": {"relaxation_and_ground_state": ["The learned potential PET-MAD, first guess at the structure, which DFT may not use (16 atoms): 14 s on 4 vCPUs (Intel Xeon).", "r²SCAN single point, 3 runs (16 atoms): from 11 s (24 k-points) to 23 s (48 k-points, spin-polarised) on 4 vCPUs (AMD EPYC), summing to 56 s.", "r²SCAN relaxation (16 atoms, 48 k-points, 6 steps): 30 s on 4 vCPUs (AMD EPYC).", "r²SCAN single point with band energies (16 atoms, 48 k-points, bands at 73 k-points): 15 s on 16 vCPUs (AMD EPYC).", "r²SCAN single point with band energies (16 atoms, 48 k-points, bands at 28 k-points): 21 s on 4 vCPUs (AMD EPYC).", "r²SCAN+SOC single point with band energies (16 atoms, 24 k-points, bands at 14 k-points): 16 s on 16 vCPUs (AMD EPYC).", "Together these used 16 vCPU-minutes."]}}